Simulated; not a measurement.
{"formula": "Ba3SbN", "space_group": "P6_3/mmc", "property": "dielectric response", "method": {"name": "r²SCAN perturbation theory for the field, and r²SCAN+rVV10 finite displacements for the vibrations, at 0 K", "program": "dft", "known_error": "In our tests against measurements, in r²SCAN, electronic permittivities of main-group and closed-shell compounds were typically 4% too high (65 crystals), and static ones from 20 to 40 were 16% off (20, mostly measured at room temperature)."}, "notes": ["In our tests on crystals that have gaps under 1.5 eV and no Pb or Bi, the electronic permittivity was up to 40% off.", "The indices and the reflectance, at normal incidence, hold well below the gap and above the vibrations, and the polarisability is by Clausius and Mossotti's relation. A single permittivity is a mean over directions, and the single index and the reflectance follow from the mean electronic permittivity. The principal indices are listed lowest first, and the birefringence is their spread.", "Tensors have x along a and y in the plane of a and b, and a Born tensor is that of the atom at its site's listed position, with a row for each direction of the field.", "The listed frequencies are harmonic, at Γ and transverse, with each degenerate set given once. Stability away from Γ wasn't calculated.", "The values leave out spin–orbit coupling.", "The remaining notes are on the crystal's structure and ground state.", "Without spin–orbit coupling, a narrow gap in r²SCAN+rVV10 of a compound of Sb, Te, Hg or Tl can be too wide as well as too narrow."], "caution": "Some of these results are doubtful; see the notes after them.", "values": {"static_permittivity": 32.5, "electronic_permittivity": 9.0, "ionic_permittivity": 23.5, "refractive_index": 3.0, "principal_refractive_indices": [2.948, 3.027, 3.027], "birefringence": 0.078, "reflectance_below_the_gap": 0.25, "electronic_polarisability_Å3_per_formula_unit": 28.2, "static_permittivity_tensor": [[24.9, 0, 0], [0, 24.9, 0], [0, 0, 47.8]], "electronic_permittivity_tensor": [[9.16, 0, 0], [0, 9.16, 0], [0, 0, 8.69]], "born_charges_e": [{"site": "Ba", "mean": 2.69, "tensor": [[2.34, 0, 0], [0, 2.9, 0], [0, 0, 2.83]]}, {"site": "Sb", "mean": -3.62, "tensor": [[-3.8, 0, 0], [0, -3.8, 0], [0, 0, -3.25]]}, {"site": "N", "mean": -4.46, "tensor": [[-4.06, 0, 0], [0, -4.06, 0], [0, 0, -5.26]]}], "infrared_active_frequencies_cm-1": [57, 72, 99, 199, 336], "permittivity_that_each_adds": [7.97, 7.74, 0.54, 5.05, 2.19], "other_optical_frequencies_cm-1": [34, 49, 52, 57, 67, 84, 86, 104, 128, 129, 156, 220, 453], "highest_polar_longitudinal_frequency_cm-1": 394}, "structure": {"cell": {"a": 7.529, "c": 6.627}, "sites": [["Ba", "6h", 0.8396, 0.6792, 0.25], ["Sb", "2c", "1/3", "2/3", 0.25], ["N", "2a", 0, 0, 0]], "relaxed_in": "r²SCAN+rVV10", "starting_structure": "a calculated one from the Materials Project"}, "ground_state": {"method": "r²SCAN+rVV10", "program": "dft", "energy_above_hull_meV_per_atom": 0, "magnetic_order": "none"}, "notes_on_the_results": {"notes": ["The least direct gap is only 1.05 eV in r²SCAN, whose gaps are usually too narrow, so the electronic permittivity and the figures that follow from it may be too large. In our tests r²SCAN's ε∞ was 7% above measurement in GaAs, but 29% in Cu₂O, whose band edge has d states.", "Of the 23.5 that the ions add to the mean permittivity, 7.97 comes from the vibration at 57 cm⁻¹ (kinetic energy 77% Sb and 23% Ba), 7.74 from that at 72 cm⁻¹ (71% Sb and 29% Ba) and 5.05 from that at 199 cm⁻¹ (97% N). The polar vibrations' mean frequency, weighted by what each adds and taken over inverse squares, is 75 cm⁻¹.", "The lowest optical vibration's kinetic energy is 100% Ba, and the highest one's 100% N.", "The structure's symmetry forbids piezoelectricity.", "The remaining notes are on the crystal's structure and ground state.", "Learned potentials relaxed some other structures of this formula and put them higher, and DFT didn't calculate them, so one may still be lower."]}, "run_times": {"this_property": ["r²SCAN+rVV10 finite-difference Γ-point phonons with their ground state (10 atoms, 80 k-points): 30 s on 16 vCPUs (AMD EPYC).", "r²SCAN DFPT permittivity and Born charges with their ground state (10 atoms, 80 k-points, 252-point k-mesh for the density and further k-points of its own for the field's response): 31 s on 16 vCPUs (AMD EPYC).", "Together these used 16 vCPU-minutes."]}}